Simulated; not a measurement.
{"material": "amorphous SiO₂/largely crystalline HfO₂ with an oxide layer of 50% La and 50% U", "family": "dipole layers between amorphous silica and largely crystalline hafnia", "design": {"dopant": "U", "codopant": "La", "share": 50}, "added_cations_1e14_per_cm2": {"La": 3.63, "U": 3.63}, "method": "Learned potentials made this structure. NEP89 quenched the two films, and PET-MAD relaxed them, and then, with every mass set to 25 u, melted the middle of the stack at 5000 K, held it at 3200 K for 4.5 ps, cooled it to 1400 K in 9 ps and then to 100 K, and relaxed it. r²SCAN at 500 eV (PAW, Γ point, dipole correction) then relaxed it for up to 12 steps, towards 0.12 eV/Å. Atoms tagged 0 stayed where the potentials put them, and those tagged 2 moved as one body. The undoped stacks' and crystalline oxides' values were calculated beforehand in the DFT code, with the same PAW files. A threshold shift is the vacuum step of a blank, which is the same stack with a layer of HfO₂, less this stack's.", "check_against_measurements": "This method missed its check: for six elements, differences between mean shifts were 0.32 V off, where 0.25 was allowed and predicting no change gives 0.44. That supports a large change's direction, and not its size. The other quantities are unchecked. No measured shift was compared for U.", "limits": "There is no silicon channel, gate metal or fixed charge, and the layer was put at the interface by hand. The potentials have no explicit long-range electrostatics. PET-MAD's energies favour large dipoles more than r²SCAN's do, so it probably exaggerates differences between layers. The slab's free faces can set its gap. The melt's height is fixed by an assumed volume for each oxide, which the added thickness mostly repeats.", "note": "This is one small glass. Its step scatters from glass to glass by 0.6 to 1.2 V, depending on the layer, so only the mean of many is a prediction. A state's shares are as the DFT code divides it among the atoms, and another division would give other shares.", "zero_of_the_shifts": "The blank only adds HfO₂ to HfO₂, which should shift nothing, yet its vacuum step lies 0.26 ± 0.05 V from that of the stack with no layer, for an unknown cause. So the zero of these shifts is unsure by about that much, and those from the blank were mostly more negative than the measured ones.", "threshold_shift_of_all_cells_V": {"mean": -0.339, "standard_error": 0.064, "cells": 125, "mean_from_the_stack_with_no_layer": -0.081}, "r2SCAN": {"vacuum_step_hafnia_less_silica_eV": -1.413, "slab_gap_eV": 1.446, "highest_filled_state_shares": {"O": 0.94, "Si": 0.0, "Hf": 0.05, "U": 0.01, "La": 0.0}, "lowest_empty_state_shares": {"O": 0.12, "Si": 0.0, "Hf": 0.01, "U": 0.87, "La": 0.0}, "threshold_shift_V": -0.01, "largest_force_left_eV_per_angstrom": 0.08, "dopants": {"La": {"effective_coordination_number": 5.49, "oxygen_bond_angstrom": 2.446, "share_of_its_oxygens_on_Si": 0.5, "share_of_its_oxygens_on_Hf": 0.35}, "U": {"effective_coordination_number": 4.31, "oxygen_bond_angstrom": 2.016, "share_of_its_oxygens_on_Si": 0.28, "share_of_its_oxygens_on_Hf": 0.39}}, "Si_O_Si_bridges": 40, "oxygens_on_one_Si": 16, "O_O_bonds": 0}, "structure_from_the_learned_potentials": {"cell_angstrom": [10.5, 10.5, 30.0], "elements": "O O Si O O O O O O Si Si O Si Si Si O O O Si O O O Si O O O Si Si O O Si O O O Si O Si O O Si O O O O O Si O Si O Si Si O O Si Si Si O O O O O Si O O O O Si Si O O O O Hf Hf O Hf O O Hf O Hf O O Hf Hf O Hf O Hf O O O O O O Hf O O O O O Hf O Hf O O Hf Hf O O Hf O O O O O O O O O Hf O O O O Hf O O Hf Hf Hf O O Hf O Hf Hf O O O O O Hf O O O O O U O O La U La O O O O U O La O La O O U O O O O", "tags": "10000100011111010100010000011110100100011101110110011100100100010010101011121212111122212122221111112211112121212221212212112212111122222222112211111111111111111111111111", "positions_angstrom": [[5.132, 4.125, 10.115], [2.27, 1.735, 8.356], [4.449, 5.534, 6.158], [8.019, 7.15, 5.166], [8.524, 3.012, 6.39], [0.738, 4.55, 10.438], [5.318, 6.712, 5.418], [0.569, 9.319, 8.606], [6.514, 10.289, 7.656], [2.965, 0.789, 9.488], [3.022, 7.43, 11.772], [5.905, 8.692, 9.763], [0.618, 0.896, 11.342], [3.171, 7.601, 18.405], [6.81, 8.898, 8.474], [8.182, 1.684, 12.76], [5.598, 1.404, 5.793], [8.341, 9.034, 9.085], [6.651, 0.181, 6.058], [6.735, 7.722, 7.364], [9.37, 0.597, 7.809], [6.102, 1.125, 14.193], [8.494, 4.187, 7.503], [1.124, 5.967, 8.281], [9.398, 8.479, 6.857], [2.342, 7.92, 7.135], [1.857, 1.486, 6.768], [9.996, 3.522, 10.105], [9.517, 6.232, 16.964], [4.721, 7.563, 15.127], [8.51, 3.395, 12.699], [7.057, 4.287, 8.203], [3.496, 3.282, 12.04], [2.818, 5.676, 6.064], [5.484, 4.293, 8.548], [4.251, 1.54, 10.072], [4.62, 2.615, 6.291], [8.17, 0.663, 5.621], [8.886, 5.684, 7.087], [5.723, 8.709, 11.391], [1.724, 8.344, 12.265], [9.919, 3.426, 13.516], [1.88, 10.378, 6.536], [4.09, 8.609, 11.534], [0.024, 2.043, 10.388], [1.08, 6.074, 9.912], [4.791, 5.529, 7.754], [5.133, 8.363, 16.468], [6.313, 10.15, 11.972], [1.972, 9.331, 7.77], [1.638, 6.504, 6.815], [8.762, 3.802, 11.124], [3.099, 5.213, 21.06], [4.632, 2.821, 11.009], [9.27, 1.555, 6.486], [6.573, 7.714, 5.744], [2.537, 6.592, 10.452], [0.367, 1.914, 6.209], [4.869, 4.063, 5.558], [7.395, 4.276, 13.399], [4.868, 2.918, 7.892], [9.285, 6.987, 6.204], [3.149, 9.836, 8.762], [5.937, 2.29, 11.798], [9.59, 3.572, 8.531], [6.321, 9.27, 5.271], [6.592, 1.102, 12.662], [9.541, 9.507, 8.113], [2.035, 0.471, 10.747], [3.066, 2.214, 5.971], [3.288, 6.409, 12.997], [0.346, 6.641, 5.813], [4.965, 4.388, 20.71], [8.439, 4.369, 20.633], [10.071, 3.171, 21.142], [3.093, 0.715, 23.297], [6.554, 0.362, 21.186], [8.343, 9.806, 22.818], [4.72, 9.423, 20.756], [6.592, 7.402, 24.832], [3.056, 1.531, 19.081], [7.718, 7.037, 15.069], [6.66, 8.449, 20.494], [10.201, 1.801, 19.655], [10.092, 5.962, 23.308], [3.089, 4.588, 24.782], [8.346, 3.298, 24.405], [0.873, 2.049, 15.41], [4.844, 8.549, 24.402], [6.818, 3.174, 20.649], [1.344, 7.078, 23.016], [4.841, 1.833, 23.011], [4.843, 7.081, 23.014], [3.091, 9.839, 24.765], [8.523, 2.252, 15.634], [8.376, 9.634, 20.64], [4.505, 2.594, 20.034], [6.572, 2.068, 17.556], [0.816, 5.581, 18.972], [3.037, 0.521, 21.092], [10.091, 7.401, 24.831], [3.093, 5.962, 23.308], [4.768, 0.198, 19.139], [6.391, 6.859, 19.235], [5.277, 5.104, 18.835], [5.753, 9.82, 16.341], [6.592, 5.965, 23.305], [6.355, 1.565, 19.499], [10.097, 2.148, 24.825], [2.952, 4.799, 15.297], [8.343, 8.552, 24.403], [8.679, 8.337, 18.659], [8.348, 4.557, 22.825], [1.347, 1.832, 23.006], [1.338, 9.804, 22.818], [1.577, 2.896, 19.612], [6.595, 9.844, 24.774], [8.346, 0.656, 19.329], [4.848, 9.805, 22.819], [10.098, 4.59, 24.782], [1.457, 9.539, 20.7], [3.093, 2.145, 24.832], [5.8, 4.581, 16.037], [1.745, 8.108, 19.014], [4.838, 4.554, 22.826], [4.842, 3.298, 24.406], [3.61, 8.599, 17.158], [6.593, 4.591, 24.776], [6.898, 0.847, 15.967], [4.083, 4.48, 16.975], [1.21, 4.511, 20.728], [6.539, 5.717, 21.15], [8.341, 7.081, 23.014], [10.095, 0.713, 23.298], [6.593, 2.151, 24.828], [1.343, 8.548, 24.403], [6.593, 0.716, 23.3], [3.095, 7.398, 24.834], [10.092, 9.842, 24.773], [8.344, 1.832, 23.012], [4.438, 7.693, 19.436], [0.007, 9.767, 14.13], [1.346, 3.297, 24.404], [1.343, 4.553, 22.823], [0.154, 7.034, 14.172], [3.052, 6.2, 17.586], [6.264, 7.401, 12.119], [10.045, 5.754, 21.129], [10.255, 8.293, 12.368], [0.918, 1.453, 12.835], [8.147, 5.76, 19.115], [5.773, 5.87, 13.694], [9.21, 7.966, 15.624], [7.922, 4.228, 16.874], [9.006, 3.278, 18.859], [10.145, 8.441, 20.643], [3.033, 8.517, 21.27], [10.093, 10.16, 11.376], [9.96, 1.166, 14.556], [3.495, 2.674, 17.5], [2.378, 7.091, 15.199], [8.557, 8.346, 12.995], [1.828, 3.68, 13.45], [8.493, 10.162, 15.652], [0.257, 8.453, 16.542], [10.082, 7.042, 18.902], [6.148, 7.469, 17.375], [1.259, 0.421, 19.087], [10.118, 0.436, 21.192], [10.454, 7.019, 10.589]]}, "structure_after_r2SCAN": {"cell_angstrom": [10.5, 10.5, 30.0], "elements": "O O Si O O O O O O Si Si O Si Si Si O O O Si O O O Si O O O Si Si O O Si O O O Si O Si O O Si O O O O O Si O Si O Si Si O O Si Si Si O O O O O Si O O O O Si Si O O O O Hf Hf O Hf O O Hf O Hf O O Hf Hf O Hf O Hf O O O O O O Hf O O O O O Hf O Hf O O Hf Hf O O Hf O O O O O O O O O Hf O O O O Hf O O Hf Hf Hf O O Hf O Hf Hf O O O O O Hf O O O O O U O O La U La O O O O U O La O La O O U O O O O", "tags": "10000100011111010100010000011110100100011101110110011100100100010010101011121212111122212122221111112211112121212221212212112212111122222222112211111111111111111111111111", "positions_angstrom": [[5.148, 4.142, 10.116], [2.27, 1.735, 8.356], [4.449, 5.534, 6.158], [8.019, 7.15, 5.166], [8.524, 3.012, 6.39], [0.727, 4.543, 10.456], [5.318, 6.712, 5.418], [0.569, 9.319, 8.606], [6.514, 10.289, 7.656], [2.957, 0.784, 9.482], [2.943, 7.408, 11.708], [5.867, 8.657, 9.728], [0.614, 0.863, 11.336], [2.78, 7.502, 18.094], [6.81, 8.898, 8.474], [8.211, 1.577, 12.726], [5.598, 1.404, 5.793], [8.338, 9.038, 9.09], [6.651, 0.181, 6.058], [6.735, 7.722, 7.364], [9.37, 0.597, 7.809], [5.999, 1.138, 14.01], [8.494, 4.187, 7.503], [1.124, 5.967, 8.281], [9.398, 8.479, 6.857], [2.342, 7.92, 7.135], [1.857, 1.486, 6.768], [9.976, 3.507, 10.112], [9.107, 6.049, 16.663], [4.428, 7.499, 14.816], [8.494, 3.32, 12.715], [7.057, 4.287, 8.203], [3.746, 3.283, 12.145], [2.818, 5.676, 6.064], [5.484, 4.293, 8.548], [4.22, 1.554, 10.075], [4.62, 2.615, 6.291], [8.17, 0.663, 5.621], [8.886, 5.684, 7.087], [5.698, 8.612, 11.354], [1.654, 8.238, 12.335], [9.893, 3.379, 13.519], [1.88, 10.378, 6.536], [4.062, 8.55, 11.544], [0.036, 2.04, 10.403], [1.042, 6.066, 9.884], [4.791, 5.529, 7.754], [4.803, 8.283, 16.174], [6.325, 10.046, 11.919], [1.972, 9.331, 7.77], [1.638, 6.504, 6.815], [8.744, 3.773, 11.142], [2.648, 5.094, 20.721], [4.731, 2.798, 10.985], [9.27, 1.555, 6.486], [6.573, 7.714, 5.744], [2.478, 6.674, 10.334], [0.367, 1.914, 6.209], [4.869, 4.063, 5.558], [7.342, 4.115, 13.47], [4.868, 2.918, 7.892], [9.285, 6.987, 6.204], [3.149, 9.836, 8.762], [6.117, 2.204, 11.566], [9.59, 3.572, 8.531], [6.321, 9.27, 5.271], [6.615, 1.021, 12.529], [9.541, 9.507, 8.113], [2.028, 0.442, 10.739], [3.066, 2.214, 5.971], [3.151, 6.235, 12.8], [0.346, 6.641, 5.813], [4.516, 4.267, 20.383], [7.997, 4.231, 20.291], [9.631, 3.046, 20.813], [2.643, 0.583, 22.951], [6.122, 0.251, 20.835], [7.892, 9.675, 22.472], [4.294, 9.312, 20.42], [6.141, 7.27, 24.485], [2.622, 1.419, 18.731], [7.369, 6.842, 14.79], [6.241, 8.336, 20.186], [9.772, 1.686, 19.316], [9.642, 5.831, 22.962], [2.638, 4.457, 24.436], [7.896, 3.166, 24.058], [0.682, 1.784, 15.494], [4.394, 8.418, 24.056], [6.367, 3.064, 20.316], [0.894, 6.947, 22.67], [4.391, 1.702, 22.665], [4.393, 6.949, 22.667], [2.64, 9.707, 24.419], [8.398, 2.041, 15.546], [7.936, 9.528, 20.291], [4.054, 2.475, 19.72], [6.198, 1.994, 17.238], [0.418, 5.469, 18.633], [2.592, 0.405, 20.739], [9.641, 7.269, 24.485], [2.642, 5.83, 22.962], [4.337, 0.089, 18.795], [6.001, 6.748, 18.939], [4.842, 5.006, 18.519], [5.449, 9.732, 16.056], [6.142, 5.833, 22.959], [5.9, 1.467, 19.172], [9.646, 2.017, 24.479], [2.61, 4.743, 15.059], [7.892, 8.421, 24.057], [8.237, 8.192, 18.336], [7.897, 4.425, 22.479], [0.896, 1.701, 22.66], [0.888, 9.673, 22.472], [1.143, 2.774, 19.279], [6.145, 9.713, 24.428], [7.9, 0.523, 18.958], [4.398, 9.674, 22.473], [9.647, 4.459, 24.436], [1.04, 9.433, 20.363], [2.642, 2.013, 24.485], [5.429, 4.523, 15.734], [1.348, 8.001, 18.696], [4.388, 4.423, 22.48], [4.392, 3.166, 24.06], [3.258, 8.494, 16.84], [6.143, 4.46, 24.43], [6.681, 0.708, 15.78], [3.74, 4.397, 16.73], [0.777, 4.379, 20.388], [6.096, 5.598, 20.81], [7.891, 6.95, 22.668], [9.644, 0.582, 22.952], [6.142, 2.019, 24.481], [0.893, 8.417, 24.056], [6.142, 0.584, 22.953], [2.645, 7.267, 24.488], [9.642, 9.711, 24.427], [7.894, 1.701, 22.665], [4.041, 7.586, 19.122], [0.042, 9.625, 14.099], [0.895, 3.166, 24.058], [0.893, 4.422, 22.477], [-0.193, 6.9, 13.904], [2.657, 6.11, 17.28], [6.246, 7.272, 12.01], [9.614, 5.64, 20.761], [10.111, 8.248, 12.271], [0.895, 1.38, 12.838], [7.744, 5.647, 18.793], [5.521, 5.656, 13.468], [8.824, 7.774, 15.408], [7.596, 4.108, 16.472], [8.576, 3.162, 18.54], [9.717, 8.313, 20.304], [2.606, 8.414, 20.941], [10.074, 10.127, 11.348], [9.847, 0.962, 14.514], [3.129, 2.593, 17.201], [2.109, 7.057, 14.924], [8.444, 8.518, 13.035], [1.771, 3.607, 13.256], [8.288, 9.993, 15.438], [-0.161, 8.226, 16.406], [9.678, 6.919, 18.627], [5.797, 7.379, 17.078], [0.824, 0.304, 18.737], [9.67, 0.307, 20.837], [10.378, 6.987, 10.534]]}, "run_times": ["melt and quench of 2 cells with the learned potential PET-MAD, 64 runs (170 atoms): 2,102 to 7,234 s each on 4 vCPUs (AMD EPYC, Intel Xeon).", "r²SCAN relaxation, 128 runs (170 atoms): 391 to 4,549 s each on 16 vCPUs (AMD EPYC, Intel Xeon).", "HSE06 single point, 4 runs (170 atoms): 601 to 2,364 s each on 16 vCPUs (AMD EPYC, Intel Xeon)."]}